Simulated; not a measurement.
{"fragment": "H", "formula": "H", "covered_by": "F*, 12 in the cell, or 11.8 a nm²", "face": "Ru(0001)", "about": "Part of a network of reactions for the thermal atomic layer deposition of Ru on itself. The slab was cut from the crystal at rev-vdW-DF2's lattice (a = 2.711, c = 4.276 Å), and is 6.4 Å thick, with its lowest 50% of atoms held. In rev-vdW-DF2's tests of this slab with Cl, CO and an adatom, a finer k-mesh than the energies' moved an energy of adsorption by up to 0.01 eV (0.5%), a wider cell (where the site was the same) by 0.01 eV (0.6%), and more held layers by 0.07 eV (3.3%), where the percentages are of those energies' mean size.", "method": "Plane-wave PAW DFT in our DFT code. rev-vdW-DF2 made the structures and vibrations, from starts that learned potentials proposed, and r²SCAN+rVV10, optB88-vdW and RPBE are single points on those structures. optB88-vdW is close kin to rev-vdW-DF2, so their agreement shows little. RPBE has no dispersion, so it binds large fragments too weakly, to the slab and to each other. A star marks what is adsorbed. Energies are electronic, with no zero-point energy unless they say so. PET-MAD ran with D3 dispersion. The slab is Ru64, with its lowest 32 atoms held, in a cell of 1.02 nm² by 22.5 Å, with a dipole correction. Its k-mesh is 2×2 shifted for structures and 3×3 shifted for energies, which are extrapolated from a Gaussian smearing of 0.2 eV. Each energy had a search for lower electronic states. rev-vdW-DF2's also tested for a magnet, and the other methods have spin only where it found one. In a bond or a structure the slab's atoms are marked (s) and the layer's (l), and z is from the slab's highest atom under the layer alone. Atoms count as bonded within 1.22 times the sum of their covalent radii plus 0.1 Å, and hollows of different stacking aren't told apart. Wavenumbers are with the slab held still, so by the reduced mass the stretch of a bond to one of its atoms is too low, by up to about half where that atom is much the lighter. The layer is held still too, so the stretch of a heavy atom's bond to one of its light atoms can be several times too low. The layer's copies are spectators, and whatever the equation names is added to them. Every structure has that same count, which stay whole on the slab but are arranged anew, and its energy is taken against the layer alone, as its own search arranged it, which needn't be the lowest way. What is added can squeeze the spectators into the rest of a small cell, which can cost more than on a wide face at this coverage. Only a metal atom that is added, bare or in a complex, may bond to spectators, and not if one of its ligands is their like. Any other bond to one counts as another species, and so as another step. Whether such a layer would form, or last at a process's temperature, isn't tested here.", "the_layer_alone_in_rev-vdW-DF2": {"copies_by_their_bonds": {"F to 3 Ru": 8, "F to 1 Ru": 4}}, "known_errors": ["Against 9 binding energies of H, O and small molecules on Ru, Rh and Ir, derived from measurements, the mean absolute error was 0.33 eV (29% of the mean size) in rev-vdW-DF2, 0.49 (43%) in r²SCAN+rVV10, 0.33 (29%) in optB88-vdW and 0.29 (25%) in RPBE. In rev-vdW-DF2, all of them were too strong. RPBE's error is mostly that of NH₃ and two alkanes, which it binds too weakly or not at all. In rev-vdW-DF2, 7 differences between them of over 0.2 eV (0.61 on average) were 25% off, and 100% had the right sign. So rev-vdW-DF2 missed our pass mark (0.2 eV and 25%, with differences under 50% off and 85% right in sign). Trends between faces are barely tested. No measured case had a halogen, a precursor or a large ligand, or was on Mo or a compound.", "That check is of clean faces. Among spectators only two values were checked, water's binding among O on Ru and CO's barrier to burning among O on Rh (with 0.44 of a layer, against the measured 0.5), and the mean absolute error was 0.18 eV (20% of the mean size) in rev-vdW-DF2, 0.33 (37%) in r²SCAN+rVV10, 0.18 (21%) in optB88-vdW and 0.27 (30%) in RPBE. These are too few for a pass.", "A lower arrangement may exist. A fragment that is no step's reactant has seldom had such a start.", "Of 161 random states and tops on covered faces, a search twice as long from another seed found one lower by over 0.1 eV for 29 (18%), by 1.12 eV at most, and only a higher one for 25. It found one for 1 of the 2 that had none.", "In 14 random cases with no spin in the narrower cells, VASP's r²SCAN+rVV10 gave the saddles' heights over their two ends within 0.008 eV of this program's on average (1.0% of their mean size), and 0.04 eV at worst."], "search": "The learned potential PET-MAD relaxed 56 starts, and then 32 changes to the lowest. Another learned potential relaxed the lowest again. DFT relaxed 6 of the proposed structures. The given state is from one that was taken from the path of a step.", "reaction": "0.5 H2(g) → H*", "its_energy_eV": {"covered": {"rev-vdW-DF2": -0.08, "r²SCAN+rVV10": 0.04, "optB88-vdW": 0.02, "RPBE": 0.02, "range": "0.12 eV, of values near zero (0.12 eV without RPBE)", "signs": "differ"}, "clean": {"rev-vdW-DF2": -0.62, "r²SCAN+rVV10": -0.73, "optB88-vdW": -0.56, "RPBE": -0.47}}, "rise_from_the_clean_face_eV": {"rev-vdW-DF2": 0.54, "r²SCAN+rVV10": 0.77, "optB88-vdW": 0.58, "RPBE": 0.49, "range": "0.28 eV, 47% of their mean size (0.23 eV without RPBE)", "signs": "agree"}, "in_rev-vdW-DF2": {"bonded": "H to 3 Ru", "bonded_on_the_clean_face": "H to 3 Ru", "bonds_to_the_slab_Å": {"H1–Ru(s)": [1.84, 1.84, 1.95]}, "bader_charge_e": -0.2, "work_function_eV": {"the_layer_alone": 7.5, "with_it": 7.85}, "wavenumbers_cm-1": "634 1105 1159", "to_the_nearest_spectators_Å": ["H1–F(l) 2.77", "H1–F(l) 2.77", "H1–F(l) 2.92"], "structure_Å": "H1 0.00 0.00 0.96; Ru(s) -1.41 0.65 -0.02; Ru(s) 0.00 -1.71 0.01; Ru(s) 1.41 0.64 -0.02; F(l) 2.68 0.19 1.63; F(l) -2.68 0.21 1.63; F(l) 1.44 -2.47 1.57"}, "run_times": ["a search for a fragment's layers with the learned potential PET-MAD (88 atoms): 1,569 s on 16 vCPUs (AMD EPYC).", "anneals by molecular dynamics, and relaxations with a learned potential, and not DFT (76 atoms): 120 s on one shared H100.", "relaxations with a learned potential, and not DFT, 2 runs (76 to 77 atoms): 2 s each on one shared H100.", "rev-vdW-DF2 relaxation of a slab in our DFT code, 10 runs (76 to 77 atoms): 44 to 315 s each on 16 vCPUs (AMD EPYC, Intel Xeon).", "rev-vdW-DF2 single point on a slab in our DFT code, with a search for lower electronic states, 3 runs (76 to 77 atoms): 32 to 386 s each on 16 vCPUs (AMD EPYC, Intel Xeon).", "a search for a fragment's poses with the learned potential PET-MAD (65 atoms): 41 s on 16 vCPUs (AMD EPYC).", "a search for a fragment's poses among spectators with the learned potential PET-MAD (77 atoms): 134 s on 16 vCPUs (AMD EPYC).", "r²SCAN+rVV10 single point on a slab in our DFT code, with a search for lower electronic states, 2 runs (76 to 77 atoms): 122 to 135 s each on 16 vCPUs (AMD EPYC).", "optB88-vdW single point on a slab in our DFT code, with a search for lower electronic states, 2 runs (76 to 77 atoms): 39 to 47 s each on 16 vCPUs (AMD EPYC).", "RPBE single point on a slab in our DFT code, with a search for lower electronic states, 2 runs (76 to 77 atoms): 35 to 49 s each on 16 vCPUs (AMD EPYC, Intel Xeon).", "rev-vdW-DF2 force constants of an adsorbate by finite differences in our DFT code (77 atoms): 77 s on 16 vCPUs (AMD EPYC)."]}